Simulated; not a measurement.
{"formula": "HgZnS2", "space_group": "P-4m2", "property": "self-trapping of a carrier as a small polaron", "of": {"carrier": "electron"}, "method": {"name": "r²SCAN supercell at one k-point, searched from several distortions in PBEsol, with the carrier's self-interaction avoided by taking its energy from an orbital of the distorted, neutral cell and its forces from a run with a twentieth of it, and corrected for the cell's size", "program": "VASP 6.6.1, with our DFT code for the permittivities, and pydefect 0.10.1 for the correction", "known_error": "In 34 cases in oxides and halides, of which only three were free holes, it agreed with measurement on whether a carrier traps itself."}, "notes": ["A starting distortion around a single atom was calculated for Hg, and for no other element.", "The values leave out spin–orbit coupling."], "caution": "The crystal's structure or ground state is in some doubt; see the notes after the results.", "values": {"trapping_energy_eV": 0.0}, "structure": {"cell": {"a": 3.963, "c": 5.744}, "sites": [["Hg", "1a", 0, 0, 0], ["Zn", "1c", 0.5, 0.5, 0.5], ["S", "2g", 0, 0.5, 0.28]], "relaxed_in": "r²SCAN", "starting_structure": "a calculated one from the Open Quantum Materials Database"}, "ground_state": {"method": "r²SCAN", "program": "our DFT code", "energy_above_hull_meV_per_atom": 34, "magnetic_order": "none"}, "notes_on_the_results": {"notes": ["The supercell has 48 atoms, and its images lie 10.6 Å apart. In that cell, at one mean-value k-point, away from Γ, VASP relaxed two starting distortions with PBEsol, in which none bound the electron, and then the likeliest of them with r²SCAN. In r²SCAN, at that k-point, the undistorted cell's lowest empty orbital is 56% on S, 30% on Hg and 14% on Zn, counting only what lies within spheres about the atoms, which would miss much of it if it is s-like.", "No self-trapped electron was found. Held on a single Hg (one with 4 S neighbours), it costs 1.22 eV more than a free electron at the conduction-band bottom, and is on the verge of spreading out. So the trapping energy is given as 0. A large polaron, wider than the cell, isn't ruled out.", "The remaining notes are on the crystal's structure and ground state.", "Learned potentials relaxed some other structures of this formula and put them higher, and DFT didn't calculate them, so one may still be lower.", "Without spin–orbit coupling, a narrow gap in r²SCAN of a compound of Sb, Te, Hg or Tl can be too wide as well as too narrow."]}, "run_times": {"this_property": ["Our DFT code, r²SCAN single point (4 atoms, 96 k-points): 6 s on 4 vCPUs (AMD EPYC).", "Our DFT code, r²SCAN DFPT Γ-point phonons, permittivity and Born charges with their ground state (4 atoms, 256 k-points, 864-point k-mesh for the density and further k-points of its own for the field's response): 69 s on 4 vCPUs (AMD EPYC).", "pydefect, finite-size charge corrections: 2 s on 4 vCPUs (AMD EPYC)."]}}